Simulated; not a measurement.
{"formula": "CaMgAg2", "space_group": "R-3m", "property": "electric field gradients and quadrupole couplings", "method": {"name": "r²SCAN", "program": "dft", "known_error": "In our tests on 74 crystals, 83 quadrupole couplings of various elements lay typically 10% from the measured ones, and within 25% four times in five, though small ones can be far off."}, "notes": ["The gradients are for atoms at rest. Vzz is the tensor's principal value of largest size. A coupling is the size of eQVzz/h, for the isotope's tabulated quadrupole moment Q (Stone, IAEA, INDC(NDS)-0833, 2021)."], "caution": "Some of these results are doubtful; see the notes after them.", "structure": {"cell": {"a": 4.754, "c": 14.009}, "sites": [["Ca", "3a", 0, 0, 0], ["Mg", "3b", 0, 0, 0.5], ["Ag", "6c", 0, 0, 0.2153]], "relaxed_in": "r²SCAN", "starting_structure": "a calculated one from the Alexandria database"}, "values": {"sites": {"Ca": {"Vzz_1e21_V_per_m2": -1.42, "asymmetry": 0.0, "isotope": "43Ca", "quadrupole_coupling_size_MHz": 1.4, "highest_NQR_line_MHz": 0.3}, "Mg": {"Vzz_1e21_V_per_m2": 1.75, "asymmetry": 0.0, "Vzz_axis": "along c", "isotope": "25Mg", "quadrupole_coupling_size_MHz": 8.43, "highest_NQR_line_MHz": 2.53}, "Ag": {"Vzz_1e21_V_per_m2": 5.49, "asymmetry": 0.0}}}, "ground_state": {"method": "r²SCAN", "program": "dft", "energy_above_hull_meV_per_atom": 37, "magnetic_order": "none"}, "notes_on_the_results": {"notes": ["At Ca and Ag, a coarser mesh of k-points may change the gradient by up to a quarter, or by 0.04 × 10²¹ V/m² where it is small."]}, "run_times": {"this_property": ["r²SCAN single point with electric field gradients, 2 runs (4 atoms): 19 s (17×17×17 k-mesh) and 20 s (12,096 k-points) on 16 vCPUs (Intel Xeon)."]}}